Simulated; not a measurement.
{"formula": "Li2SeO4·H2O", "space_group": "P2_1", "property": "effective masses", "method": {"name": "r²SCAN without spin–orbit coupling or phonons, as the bare bands' conductivity masses, averaged over each edge's carriers at 300 K", "program": "The DFT code and BoltzTraP2 26.3.1", "known_error": "We have no test on bands as narrow as its holes', whose masses depend strongly on the functional, and whose real carriers often hop as small polarons, while in our tests the electrons' masses of 12 semiconductors were 8% off HSE06's."}, "notes": ["A carrier's mass is the harmonic mean over directions.", "The distance to the next band is the least at one k-point, among the states within 0.1 eV of the edge.", "Coordinates of k are in the reciprocal axes of the conventional cell.", "The remaining notes are on the crystal's structure and ground state.", "The gap in r²SCAN is typically 20 to 30% too narrow, by our tests."], "structure": {"cell": {"a": 5.568, "b": 4.955, "c": 8.501, "beta": 107.4}, "sites": [["Li", "2a", 0.058, 0, 0.3989], ["Li", "2a", 0.1823, 0.4905, 0.0023], ["H", "2a", 0.4462, 0.0901, 0.3113], ["H", "2a", 0.4775, 0.1834, 0.4863], ["Se", "2a", 0.2175, 0.9916, 0.7931], ["O", "2a", 0.0564, 0.8702, 0.6121], ["O", "2a", 0.1089, 0.8613, 0.9366], ["O", "2a", 0.1736, 0.3209, 0.7909], ["O", "2a", 0.4163, 1.0303, 0.4127], ["O", "2a", 0.4862, 0.4131, 0.1726]], "relaxed_in": "r²SCAN", "starting_structure": "a calculated one from the Materials Project"}, "values": {"electron_mass_mₑ": 0.72, "electron_masses_by_direction_mₑ": {"along b": 0.67, "at 19° from a": 0.7, "at 19° from the normal to the ab plane": 0.8}, "electron_density_of_states_mass_mₑ": 0.71, "effective_density_of_conduction_states_at_300_K_per_cm3": 1.5e+19, "conduction_bottom_at": "Γ", "distance_to_the_next_conduction_band_eV": 0.97, "hole_mass_mₑ": 23, "hole_masses_by_direction_mₑ": {"at 4° from the normal to the bc plane": 16, "along b": 27, "at 4° from c": 31}, "hole_density_of_states_mass_mₑ": 22, "effective_density_of_valence_states_at_300_K_per_cm3": 2.7e+21, "valence_top_at": "near k = (0, 0.38, 0)", "distance_to_the_next_valence_band_eV": 0.0}, "ground_state": {"method": "r²SCAN", "program": "dft", "energy_above_hull_meV_per_atom": 6, "magnetic_order": "none"}, "run_times": {"this_property": ["r²SCAN single point with band energies, 5 runs (20 atoms, 36 k-points): from 14 s (bands at 76 k-points) to 32 s (bands at 320 k-points) on 16 vCPUs (AMD EPYC), summing to 98 s.", "r²SCAN single point with band energies (20 atoms, 36 k-points, bands at 1 k-point): 14 s on 4 vCPUs (AMD EPYC).", "BoltzTraP2, band interpolation and Boltzmann transport (20 atoms, 7 bands, 487 irreducible k-points): 9 s on 4 vCPUs (AMD EPYC).", "Together these used 28 vCPU-minutes."]}}